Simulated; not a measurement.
{"formula": "Ti8C3ON4", "space_group": "R-3m", "property": "plasma frequency and Fermi velocity", "method": {"name": "r²SCAN", "program": "The DFT code and BoltzTraP2 26.3.1", "known_error": "In our tests on 28 metals, its plasma frequencies missed the measured ones by 13% in the median and were mostly too high, most of all in the magnets Fe and FeSn, at 1.7 and 2.6 times the measured."}, "notes": ["BoltzTraP2 interpolated the bands from 2496 irreducible k-points. The sums over the Fermi surface are at 300 K, without spin–orbit coupling. The plasma frequency is Drude's, unscreened. All electrons are taken to have one mean free path λ, which isn't calculated. Correlations that make electrons heavier are left out."], "values": {"plasma_frequency_eV": 5.07, "rms_fermi_velocity_1e5_m_per_s": 5.48, "resistivity_times_mean_free_path_1e-16_ohm_m2": 11.0, "lowest_plasma_frequency_eV": 4.88, "highest_plasma_frequency_eV": 5.42, "resistivity_times_mean_free_path_along_best_axis_1e-16_ohm_m2": 9.65, "resistivity_times_mean_free_path_along_worst_axis_1e-16_ohm_m2": 11.8}, "structure": {"cell": {"a": 6.047, "c": 14.774}, "sites": [["Ti", "6c", 0, 0, 0.2498], ["Ti", "18h", 0.1608, 0.8392, 0.0823], ["C", "9d", 0.5, 0, 0.5], ["O", "3b", 0, 0, 0.5], ["N", "3a", 0, 0, 0], ["N", "9e", 0.5, 0, 0]], "relaxed_in": "r²SCAN", "starting_structure": "a calculated one from the Alexandria database"}, "ground_state": {"method": "r²SCAN", "program": "dft", "energy_above_hull_meV_per_atom": 15, "magnetic_order": "none"}, "notes_on_the_results": {"notes": ["The plasma frequency is 4.88 eV in the ab plane and 5.42 along c, with a root mean square of 5.07. On their own k-mesh, these sums have 0.32 states per eV and atom at the Fermi level.", "The resistivity times λ is 11.8 × 10⁻¹⁶ Ω m² in the ab plane and 9.65 along c, with a harmonic mean of 11.0."]}, "run_times": {"this_property": ["r²SCAN single point with band energies, 10 runs (16 atoms, 7×7×7 k-mesh): from 8 s (bands at 146 k-points) to 35 s (bands at 1,248 k-points) on 16 vCPUs (AMD EPYC), summing to 3.4 min.", "BoltzTraP2, band interpolation and Boltzmann transport, 5 runs (16 atoms, 6 bands): from 4 s (65 irreducible k-points) to 34 s (2,496 irreducible k-points) on 4 vCPUs (Intel Xeon), summing to 55 s.", "Together these used 58 vCPU-minutes."]}}